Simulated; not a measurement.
{"film": "Ir", "face": "Ir(100)", "precursor": "Ir(C2H4)2Cp", "co_reactants": ["N2H4"], "abbreviations": {"CpH": "cyclopentadiene, C5H6", "Cp": "cyclopentadienyl, C5H5"}, "about": "A calculated cycle of thermal atomic layer deposition (ALD), in growth on one face of the film itself, so it says nothing of nucleation on another material. Its values are calculated, and use a measurement only where they say so. The precursor and the process may never have been tried, and volatility wasn't calculated. * marks an adsorbed species, (g) a gas and (s) a solid. Formulas show which atoms are joined, and no multiple bonds.", "caveat": "In rev-vdW-DF2's tests of this slab with Cl, CO and an adatom, a finer k-mesh than the energies' moved an energy of adsorption by up to 0.009 eV (0.5%), a wider cell (where the site was the same) by 0.02 eV (0.9%), and more held layers by 0.06 eV (3.3%), where the percentages are of those energies' mean size. This face is as it was cut. A real clean Ir(100) takes on a denser, nearly hexagonal top layer, which many adsorbates undo, and which wasn't calculated.", "series": ["Thermal ALD on Ir(100) with N2H4, in which the metal's precursor changes", "Thermal ALD on Ir(100) from Ir(C2H4)2Cp, in which the co-reactant changes", "Thermal ALD from Ir(C2H4)2Cp and N2H4, in which the film or its face changes"], "conditions": "Ir(C2H4)2Cp at 10 Pa for 2 s, then N2H4 at 100 Pa for 10 s, each followed by 5 s in vacuum.", "method": {"slab": "The slab was cut from the crystal at rev-vdW-DF2's lattice (a = 3.859 Å), and is 7.7 Å thick, with its lowest 60% of atoms held. In rev-vdW-DF2 its surface energy is 22% above that of the lowest face that was tried, (111).", "dft": "Plane-wave PAW DFT in our DFT code. Each adsorbed fragment and each step was calculated alone on a slab about 11 to 14 Å wide. Learned potentials proposed poses and paths, and rev-vdW-DF2 gave the structures and the adsorbates' harmonic vibrations. r²SCAN+rVV10, optB88-vdW and RPBE are single points on those. optB88-vdW is close kin to rev-vdW-DF2, so their agreement shows little. RPBE has no dispersion, and can leave a molecule unbound on those structures, which acts as a false barrier to its landing, so its kinetics means little for bulky precursors.", "network": "The steps were listed by rule: the loss of each ligand, the scissions of small fragments, chosen transfers of H and of ligands, and the ways to volatile products. A step outside that list may be faster. A metal complex or silane that any of our cycles doses is taken only in the pose in which it lands, even where a step makes it on the face. Some have a form that is lower by 0.2 to about 2 eV, so such a step can be far too slow. A larger ligand breaks down only by the one or two routes that a rough search with the learned potential PET-MAD found easiest, and takes H in one order. That choice matters: for one Ru precursor, adding other cycles' carbon fragments cut the growth 7 to 600 times, and the precursor's own deposition thousands of times.", "rates": "Harmonic transition-state theory, on the adsorbates' own modes less a saddle's lowest, with those under 50 cm⁻¹ raised to that, and ideal gases with their full entropy. There's no tunnelling, and equivalent paths count once. Diffusion and a molecule's landing in its adsorbed state are assumed to have no barrier. An atom joins or leaves a solid, with no barrier, as a bare adatom. On a flat face a lone one usually lies well above the solid, so the last ligand may leave more easily at a real step or island. A metal atom can also do so with one of the face's O, as at a kink, and in a further run with one halogen. Either can give etching, which may or may not be real. Where DFT's layers of a compound film's own elements, or of Al or Zn, gather into islands, atoms also pass straight between those and the solids, which can speed etching as well as growth, though a step's values are a lone adatom's. Other atoms first have to leave theirs.", "simulation": "Our own mean-field rate equations, with 15 sites a nm² and nothing fitted to measurements, ran from the clean face for up to 100 cycles. Residues can go on building up for thousands, so even a growth that isn't marked as still changing may later fall, or stop. By-products never return, one with a metal, Si or B but no C or H leaves no faster than its vapour pressure in that functional allows (where it isn't also a reactant, and the calculated solids and 100 Pa of O2 can make it up; RPBE's is often many powers of ten above the others', and can give false etching), and the face keeps its structure. In a cycle, residues stay on top and block the face, and a solid that their chemical potentials favour is only noted. The precursor was also run by itself, on the steps that all its cycles on this face share, and once more with its metal's carbides, nitrides, oxides and phosphides free to grow and one atomic layer of the film within reach. Any carbon of its own can also become graphite, with no barrier, in a third such run, and in no other. In those three its own O, and its N except on a nitride, are crowded as its other fragments are. No other solid has a surface of its own, so the model can miss the growth of an oxide that ends a real window. The cycles ended sooner only where they repeated exactly, or were very slow to integrate. Any others are marked as still changing if their deposit varied by over 5% plus 0.005 atoms a nm² in the last 30, unless they swing. A swing's mean can depend on the time steps. Bare foreign adatoms that are under 1e-20 a site name no solid, unless the face also holds islands of them, or bare carbon chains.", "crowding": "A fragment's binding weakens as in DFT's layers of it, or of one with the same two or more atoms other than H, and steeply beyond the densest, which a small cell can make too sharp for a large ligand. Any other, and NH3, is raised by the layer's spreading pressure times its van der Waals footprint, and if it's volatile by at most its binding. Any attraction in DFT's layers is left out, unless single atoms gather into islands. A gas with a calculated vapour pressure counts as volatile above 1e-4 Pa, a sharp switch that can itself start or stop the growth. Only this cycle's own layers lend their curves, so another cycle on this face may crowd the same fragment differently. A molecule that may lie on top of the layer takes almost no room, so one that evaporates slowly can pile up past a layer. A metal complex's saddle is raised as its reactants are, and any other by the mean of its two sides. There are no hydrogen bonds between unlike species, so NH3 and H2O are hindered too much. In 5678 of our rev-vdW-DF2 calculations of a fragment or a saddle in a layer of another, made after this rule was chosen, the mean rise was 0.52 eV, and 0.80 eV by this rule, whose mean error was 0.50 eV (77% of the rises' mean size). 40% of those layers were of O, CO, Cl or F, and 75% on pure metals. A full layer can jam, since a step's products need their whole size in it, which can give a false lack of growth. Growth can be very sensitive to those sizes: making one residue 7% smaller cut one cycle's a hundredfold, and giving fragments that differ only in H their own sizes, in place of one, moved some onsets by over 200 K, in several functionals alike. The model also assumes that H crowds only H, that bare metal atoms crowd only each other, that a co-reactant's own O, N, halogen, Si, B, Al or Zn species crowd only each other (but for O beside a halide or oxide precursor), and that all the rest crowd each other. In DFT's layers those groups do crowd each other. The assumption stands in for a real layer's defects and for reactions on top of it, so the groups' amounts can add up to more than a real face holds. One further run has a single group. Where a layer was calculated in two cells, and its lone fragment binds more strongly in the wider one than in the narrower, that gain is left out, as is any smaller repulsion."}, "checks_against_measurements": ["This model missed our pass mark against published processes (70% of each outcome right, and temperatures within 50 K, better than guessing their median and 75% in order). So did an earlier version, whose cases guided its changes. It ran at its own doses, on flat faces, and is fitted to no case, but wasn't built blind to any. Growth counted, self-limited or not, at any temperature that the paper tried, unless one foreign solid stayed favoured. The figures are rev-vdW-DF2's. Its new cases are too few for a pass. Of 6 processes that grew the metal, it grew it in 3, but all of those are just old cases with one more dose. In 6 that grew an oxide or a nitride, it grew no metal, but nothing else either. For 7 precursors, its temperatures of decomposition were a mean 219 K from the published ones (42% of the absolute temperature; +162 K with its sign), or 120 K (23%; +40 K) if their carbon can become graphite, against 85 K for guessing their median. Many of the published ones are only upper bounds, and one is disputed. On the old cases, which are no test of the changes, it grew the metal in 19 of the 24 that did (RPBE in 4, and rev-vdW-DF2 in 2 if every adsorbate crowds every other), and wrongly in 3 of the 11 that didn't. It was off by 78 K (16%; +58 K) in 18 lowest reported temperatures of growth, against 47 K for guessing, and by 267 K (50%; +255 K) in 8 of decomposition, or 126 K (24%; +37 K) with graphite, against 86 K. Temperatures outside 50 to 650 °C count as those ends, and without graphite 9 of the 15 precursors didn't decompose below 650 °C. Most of the processes that grew the metal burn the ligands of Ru, Rh or Ir, and none confirms the model's growth from a chloride, or of a silicide or an aluminide.", "The model also missed our pass mark on published processes for Co, Cu, Ni, Pt, W and four nitrides, with no silicide or aluminide among them. They were listed beforehand, but the model was then changed after runs on closely related cycles, and a few weren't calculated. In rev-vdW-DF2 it grew the metal in 13 of 15 that did (7 if every adsorbate crowds every other, and 4 in RPBE), though two of those were only a Cu precursor's own decomposition. The count stayed at 13 until more of nitrogen's steps were added, which made it 14, but that came after these results had been seen, so the gain is no test. It grew the metal in just 2 of 12 more that had been set aside as poorer tests. It grew a conducting nitride in 2 of 10 that did, and only from 450 °C. Of 28 that gave an oxide, another nitride or nothing, it wrongly grew the conductor in 11 (4 with that crowding), and nothing in 14. With O₂ or O₃ as the only co-reactant, all 12 processes of Co, Cu, Ni and W really gave oxides, but it gave the metal in 7. It was off by a mean 122 K (23% of the absolute temperature; +89 K with its sign) in 11 lowest reported temperatures of growth, most of all on the nitrides, against 79 K for guessing their median. In 11 temperatures of decomposition, many only bounds and none on Cu or Ni, it was off by 264 K (51%; +264 K), or 135 K (26%; +84 K) with graphite, against 66 K. Those figures count as 650 °C the 2 that didn't grow below that, and the 7 that didn't decompose (1 with graphite).", "Against the tabulated enthalpies of 26 whole reactions of 12 precursors (halides, carbonyls and RuO₄), for each molecule of precursor, the mean absolute error was 1.57 eV (47% of the mean size) in rev-vdW-DF2, 1.59 (47%) in r²SCAN+rVV10, 1.94 (57%) in optB88-vdW and 1.76 (52%) in RPBE. Every one was too far uphill in every method, so the methods' spread doesn't show this error. VASP repeated three of them in all but RPBE, and was a further 0.05 to 0.36 eV uphill (2% to 13% of the error). In rev-vdW-DF2, 93 differences between them of over 0.3 eV (5.1 on average) were 15% off, and 95% had the right sign. So rev-vdW-DF2 missed our pass mark (0.5 eV and 15%). For 3 that burn two precursors' ligands, the mean absolute error was 5.53 eV (8.9% of the mean size) in rev-vdW-DF2, 4.46 (7.1%) in r²SCAN+rVV10, 5.67 (9.1%) in optB88-vdW and 4.88 (7.8%) in RPBE. So rev-vdW-DF2 missed our pass mark (the same).", "Against 15 barriers of small molecules on Ru, Rh, Ir and NiAl, derived from measurements (three are those of functionals that match molecular beams, one of them RPBE), the mean absolute error was 0.41 eV (46% of the mean size) in rev-vdW-DF2, 0.50 (55%) in r²SCAN+rVV10, 0.35 (39%) in optB88-vdW and 0.16 (18%) in RPBE. On average rev-vdW-DF2 put the 7 from the gas 0.56 eV (77%) too low, the 5 splittings on the surface 0.29 eV (31%) too low and the 3 recombinations 0.28 eV (22%) too high. In rev-vdW-DF2, 29 differences between them of over 0.2 eV (0.87 on average) were 58% off, and 86% had the right sign. So rev-vdW-DF2 missed our pass mark (0.2 eV and 25%, with differences under 50% off and 85% right in sign). RPBE met it. Trends between faces are barely tested. No measured case had a halogen, a precursor or a large ligand, or was on Mo or a silicide.", "Against 9 binding energies of H, O and small molecules on Ru, Rh and Ir, derived from measurements, the mean absolute error was 0.33 eV (29% of the mean size) in rev-vdW-DF2, 0.49 (43%) in r²SCAN+rVV10, 0.33 (29%) in optB88-vdW and 0.29 (25%) in RPBE. In rev-vdW-DF2, all of them were too strong. RPBE's error is mostly that of NH₃ and two alkanes, which it binds too weakly or not at all. In rev-vdW-DF2, 7 differences between them of over 0.2 eV (0.61 on average) were 25% off, and 100% had the right sign. So rev-vdW-DF2 missed our pass mark (0.2 eV and 25%, with differences under 50% off and 85% right in sign). Trends between faces are barely tested. No measured case had a halogen, a precursor or a large ligand, or was on Mo or a compound."], "this_network": {"fragments": 67, "steps": {"with a saddle": 86, "with no saddle on their lowest proposed path": 1, "with an estimated top": 3, "dropped, since a fragment of theirs falls apart by itself": 1, "left out for want of a value": 1}, "layers": 14, "left_out": ["C2H5* → CH3* + CH2*"]}, "how_steps_are_given": "Each functional's list is the reaction energy and the barrier (electronic, in eV), and log10 of the rate constant per second at 200, 300 and 400 °C. All are for the bare face, and count from reactants that lie apart, so crowding changes them. A rate is the constant times each reactant's coverage, and a landing's is for one site at its dose's pressure. The bonds and the prefactor are rev-vdW-DF2's, and the prefactor goes with the electronic barrier at 300 °C. The lists of fastest steps rank only scissions, chosen transfers and desorption, and not additions or most other reverse steps, which may be faster.", "cycle": {"simulation": "rev-vdW-DF2's at 375 °C", "outcome": "self-limited growth", "its last cycle's balance for each Ir atom, to two figures, without traces but with side reactions, which an endless supply of gas can make huge": "Ir(C2H4)2Cp(g) + 1.9e+07 N2H4(g) → Ir(s) + 0.45 C2H4(g) + 6.1 HCN(g) + 1.6e+07 H2(g) + 1.2e+07 N2(g) + 2 CH4(g) + 1.5e+07 NH3(g)", "route": "One closed route along that cycle's net flows, for one unit of Ir. Others run beside it, so its net reaction needn't be the balance.", "net": {"reaction": "Ir(C2H4)2Cp(g) + 9/2 N2H4(g) → Ir(s) + 9 HCN(g) + 11 H2(g)", "electronic energy, and free energy at 200, 300 and 400 °C with each gas at 1 bar, in eV": {"rev-vdW-DF2": [9.57, -2.95, -4.96, -6.99], "r²SCAN+rVV10": [11.11, -1.42, -3.42, -5.45], "optB88-vdW": [8.65, -3.88, -5.88, -7.91], "RPBE": [8.06, -4.46, -6.47, -8.5]}, "agreement": "The functionals agree on the sign at 300 °C, where they differ by up to 3.05 eV, or 59% of its mean size.", "by_other_methods": {"about": "Enthalpy at 298 K, partly from measurement. The gases and the solid's free atoms are in each method, in Gaussians, with rev-vdW-DF2's vibrations. The atoms condense by their elements' measured enthalpies of sublimation (CRC Handbook, 2000), and a compound forms from its elements in rev-vdW-DF2. It has no spin–orbit coupling, whose lowering of a heavy atom would put deposition further downhill. No rate or simulation uses it. Against the tabulated enthalpies of 12 reductions of gaseous halides and oxides by H₂, the mean absolute error was 0.46 eV (20% of the mean size) in ωB97M-V, 0.55 (23%) in ωB97M(2) and 0.35 (15%) in CCSD(T). So ωB97M-V missed our pass mark (0.5 eV and 15%). On the 26 reactions by which the slabs' methods were checked, the mean absolute error was 0.72 eV (21% of the mean size) in ωB97M-V, 0.85 (25%) in ωB97M(2) and 0.32 (9.4%) in CCSD(T). On the 3 that burn ligands, the mean absolute error was 1.68 eV (2.7% of the mean size) in ωB97M-V, 1.68 (2.7%) in ωB97M(2) and 0.32 (2.1%) in CCSD(T) (on the 1 that gave a value). No scored case had Rh or Ir.", "enthalpy_at_25_°C_eV": {"CCSD(T)": 5.51, "ωB97M-V": 6.73, "ωB97M(2)": 6.56}}}, "doses": [{"dose": "Ir(C2H4)2Cp", "sum": "Ir(C2H4)2Cp(g) → Ir(s) + 2 CHCCHC* + 9/2 H2(g) + C*", "steps": [{"step": "Ir(C2H4)2Cp(g) → Ir(C2H4)2(Cp)*", "rev-vdW-DF2": [-1.6, 0.0, 3.7, 3.6, 3.6], "r²SCAN+rVV10": [-2.0, 0.0, 3.7, 3.6, 3.6], "optB88-vdW": [-1.54, 0.0, 3.7, 3.6, 3.6], "RPBE": [0.09, 0.09, -1.9, -1.6, -1.4]}, {"step": "Ir(C2H4)2(Cp)* → Ir(C2H4)2* + (Cp)*", "note": "Its top is the highest of several saddles.", "rev-vdW-DF2": [-4.13, 0.2, 10.4, 10.7, 10.9], "r²SCAN+rVV10": [-4.46, 0.2, 10.4, 10.7, 10.9], "optB88-vdW": [-4.04, 0.2, 10.4, 10.7, 10.9], "RPBE": [-3.4, 0.18, 10.6, 10.9, 11.1], "bonds_at_the_saddle": "Ir–C 2.59 Å", "log10_prefactor": 12.5}, {"step": "Ir(C2H4)2* → Ir(C2H4)* + C2H4*", "rev-vdW-DF2": [-0.24, 0.19, 10.7, 11.0, 11.3], "r²SCAN+rVV10": [-0.2, 0.2, 10.6, 10.9, 11.2], "optB88-vdW": [-0.28, 0.18, 10.9, 11.2, 11.4], "RPBE": [-0.37, 0.2, 10.6, 11.0, 11.2], "bonds_at_the_saddle": "Ir–C 2.99 Å", "log10_prefactor": 12.7}, {"step": "(Cp)* → CHCHCHCHCH*", "rev-vdW-DF2": [0.34, 0.94, 3.0, 4.7, 5.9], "r²SCAN+rVV10": [0.29, 0.91, 3.4, 5.0, 6.2], "optB88-vdW": [0.36, 0.99, 2.5, 4.3, 5.6], "RPBE": [0.38, 0.98, 2.6, 4.4, 5.6], "bonds_at_the_saddle": "C–C 1.98 Å", "log10_prefactor": 13.0}, {"step": "CHCHCHCHCH* → CHCHCCHCH* + H*", "note": "Its lowest proposed path had no saddle. Any further barrier is the height of a pose on that path over the lowest one.", "rev-vdW-DF2": [-0.85, 0.0, 13.0, 13.1, 13.1], "r²SCAN+rVV10": [-1.06, 0.0, 13.0, 13.1, 13.1], "optB88-vdW": [-0.8, 0.0, 13.0, 13.1, 13.1], "RPBE": [-0.77, 0.0, 13.0, 13.1, 13.1], "log10_prefactor": 13.1}, {"step": "CHCHCCHCH* → CHCHCCHC* + H*", "rev-vdW-DF2": [0.44, 1.2, 1.8, 3.9, 5.3], "r²SCAN+rVV10": [0.37, 1.21, 1.7, 3.8, 5.2], "optB88-vdW": [0.48, 1.25, 1.3, 3.4, 4.9], "RPBE": [0.5, 1.24, 1.3, 3.4, 4.9], "bonds_at_the_saddle": "C–H 1.46 Å", "log10_prefactor": 14.4}, {"step": "CHCHCCHC* → CHCCHC* + CH*", "rev-vdW-DF2": [-0.4, 1.25, 0.4, 2.7, 4.2], "r²SCAN+rVV10": [-0.44, 1.28, 0.2, 2.5, 4.1], "optB88-vdW": [-0.26, 1.3, -0.1, 2.2, 3.9], "RPBE": [-0.42, 1.24, 0.6, 2.8, 4.4], "bonds_at_the_saddle": "C–C 2.03 Å", "log10_prefactor": 13.7}, {"step": "Ir(C2H4)* → Ir* + C2H4*", "rev-vdW-DF2": [0.26, 5.0, 6.3, 7.2], "r²SCAN+rVV10": [0.28, 0.68, 5.1, 6.4, 7.2], "optB88-vdW": [0.24, 5.1, 6.3, 7.2], "RPBE": [0.52, 1.0, 1.7, 3.6, 4.8], "bonds_at_the_saddle": "Ir–C 3.28 Å", "log10_prefactor": 12.4}, {"step": "C2H4* → CH2CH* + H*", "times": "2", "rev-vdW-DF2": [-0.41, 0.29, 11.2, 11.4, 11.5], "r²SCAN+rVV10": [-0.57, 0.18, 12.3, 12.3, 12.3], "optB88-vdW": [-0.24, 0.45, 9.4, 10.0, 10.3], "RPBE": [-0.2, 0.47, 9.2, 9.8, 10.2], "bonds_at_the_saddle": "C–H 1.47 Å", "log10_prefactor": 13.9}, {"step": "CH2CH* → C2H2* + H*", "times": "2", "rev-vdW-DF2": [-0.76, 0.27, 10.6, 11.0, 11.4], "r²SCAN+rVV10": [-0.83, 0.22, 11.0, 11.4, 11.7], "optB88-vdW": [-0.77, 0.27, 10.5, 11.0, 11.3], "RPBE": [-0.74, 0.26, 10.6, 11.1, 11.4], "bonds_at_the_saddle": "C–H 1.44 Å", "log10_prefactor": 13.4}, {"step": "C2H2* → CHC* + H*", "times": "2", "rev-vdW-DF2": [0.21, 0.94, 4.5, 6.1, 7.2], "r²SCAN+rVV10": [0.11, 0.92, 4.7, 6.2, 7.3], "optB88-vdW": [0.27, 1.0, 3.9, 5.6, 6.8], "RPBE": [0.26, 0.98, 4.1, 5.7, 6.9], "bonds_at_the_saddle": "C–H 1.47 Å", "log10_prefactor": 14.3}, {"step": "2 CHC* → CHCCHC*", "rev-vdW-DF2": [0.23, 1.59, -4.1, -1.1, 1.0], "r²SCAN+rVV10": [0.32, 1.7, -5.3, -2.1, 0.1], "optB88-vdW": [0.22, 1.63, -4.5, -1.5, 0.7], "RPBE": [0.25, 1.61, -4.2, -1.2, 0.9], "bonds_at_the_saddle": "C–C 1.84 Å", "log10_prefactor": 12.9}, {"step": "CH* → C* + H*", "rev-vdW-DF2": [0.09, 1.03, 3.5, 5.2, 6.5], "r²SCAN+rVV10": [0.01, 1.06, 3.3, 5.0, 6.3], "optB88-vdW": [0.13, 1.09, 2.9, 4.8, 6.1], "RPBE": [0.14, 1.08, 3.0, 4.8, 6.1], "bonds_at_the_saddle": "C–H 1.46 Å", "log10_prefactor": 14.3}, {"step": "2 H* → H2*, with no saddle by assumption", "times": "9/2", "note": "Many starts of H2* fell apart as they relaxed on the learned potential PET-MAD, so the simulation lets it split and rejoin with no saddle, beside any path that has one. DFT didn't test that.", "reaction_energy_eV": {"rev-vdW-DF2": 1.24, "r²SCAN+rVV10": 1.51, "optB88-vdW": 1.13, "RPBE": 1.04}}, {"step": "H2* → H2(g)", "times": "9/2", "rev-vdW-DF2": [0.05, 0.05, 11.7, 11.6, 11.6], "r²SCAN+rVV10": [0.07, 0.07, 11.5, 11.5, 11.4], "optB88-vdW": [0.06, 0.06, 11.5, 11.5, 11.5], "RPBE": [-0.03, 0.0, 12.6, 12.3, 12.2], "log10_prefactor": 12.1}, {"step": "Ir* → Ir(s)", "reaction_energy_eV": {"rev-vdW-DF2": -0.85, "r²SCAN+rVV10": -0.91, "optB88-vdW": -0.74, "RPBE": -0.7}}]}, {"dose": "N2H4", "sum": "2 CHCCHC* + 9/2 N2H4(g) + C* → 9 HCN(g) + 13/2 H2(g)", "steps": [{"step": "CHCCHC* → 2 CHC*", "times": "2", "rev-vdW-DF2": [-0.23, 1.36, -0.3, 2.1, 3.9], "r²SCAN+rVV10": [-0.32, 1.38, -0.5, 1.9, 3.7], "optB88-vdW": [-0.22, 1.4, -0.8, 1.7, 3.5], "RPBE": [-0.25, 1.36, -0.3, 2.1, 3.9], "bonds_at_the_saddle": "C–C 1.84 Å", "log10_prefactor": 14.1}, {"step": "N2H4(g) → N2H4*", "times": "9/2", "rev-vdW-DF2": [-1.96, 0.0, 5.2, 5.1, 5.1], "r²SCAN+rVV10": [-2.23, 0.0, 5.2, 5.1, 5.1], "optB88-vdW": [-1.9, 0.0, 5.2, 5.1, 5.1], "RPBE": [-1.03, 0.0, 5.2, 5.1, 5.1]}, {"step": "N2H4* → NH2NH* + H*", "times": "9/2", "rev-vdW-DF2": [-0.38, 0.66, 8.0, 8.9, 9.5], "r²SCAN+rVV10": [-0.48, 0.71, 7.4, 8.4, 9.2], "optB88-vdW": [-0.36, 7.7, 8.7, 9.3], "RPBE": [-0.25, 0.7, 7.6, 8.6, 9.3], "bonds_at_the_saddle": "N–H 1.49 Å", "log10_prefactor": 14.7}, {"step": "NH2NH* → NHNH* + H*", "times": "9/2", "rev-vdW-DF2": [-0.85, 0.7, 7.4, 8.4, 9.1], "r²SCAN+rVV10": [-0.95, 0.71, 7.3, 8.4, 9.1], "optB88-vdW": [-0.79, 0.76, 6.8, 7.9, 8.7], "RPBE": [-0.74, 0.8, 6.3, 7.5, 8.4], "bonds_at_the_saddle": "N–H 1.39 Å", "log10_prefactor": 14.6}, {"step": "NHNH* → 2 NH*", "times": "9/2", "rev-vdW-DF2": [-0.54, 0.55, 8.4, 9.3, 9.9], "r²SCAN+rVV10": [-0.63, 0.62, 7.6, 8.6, 9.4], "optB88-vdW": [-0.51, 0.51, 8.8, 9.6, 10.2], "RPBE": [-0.46, 0.55, 8.4, 9.3, 9.9], "bonds_at_the_saddle": "N–N 2.04 Å", "log10_prefactor": 14.1}, {"step": "NH* → H* + N*", "times": "9", "rev-vdW-DF2": [0.27, 1.15, 2.8, 4.6, 5.9], "r²SCAN+rVV10": [0.26, 1.22, 2.0, 4.0, 5.4], "optB88-vdW": [0.3, 1.16, 2.7, 4.5, 5.8], "RPBE": [0.26, 1.09, 3.4, 5.1, 6.3], "bonds_at_the_saddle": "N–H 1.43 Å", "log10_prefactor": 14.7}, {"step": "CHC* + H* → C2H2*", "times": "4", "rev-vdW-DF2": [-0.21, 0.73, 5.1, 6.5, 7.4], "r²SCAN+rVV10": [-0.11, 0.81, 4.2, 5.8, 6.8], "optB88-vdW": [-0.27, 0.73, 5.1, 6.5, 7.4], "RPBE": [-0.26, 0.72, 5.2, 6.6, 7.5], "bonds_at_the_saddle": "C–H 1.47 Å", "log10_prefactor": 12.9}, {"step": "C2H2* → 2 CH*", "times": "4", "rev-vdW-DF2": [-0.46, 1.28, 0.3, 2.6, 4.2], "r²SCAN+rVV10": [-0.61, 1.28, 0.4, 2.7, 4.3], "optB88-vdW": [-0.34, 1.27, 0.4, 2.7, 4.3], "RPBE": [-0.44, 1.28, 0.3, 2.6, 4.2], "bonds_at_the_saddle": "C–C 2.02 Å", "log10_prefactor": 13.9}, {"step": "CH* → C* + H*", "times": "8", "values": "as above"}, {"step": "C* + N* → CN*", "times": "9", "rev-vdW-DF2": [0.03, 1.57, -4.4, -1.4, 0.6], "r²SCAN+rVV10": [0.06, 1.68, -5.6, -2.4, -0.2], "optB88-vdW": [-0.06, 1.44, -2.9, -0.2, 1.7], "RPBE": [0.01, 1.53, -3.9, -1.0, 1.0], "bonds_at_the_saddle": "C–N 2.01 Å", "log10_prefactor": 12.4}, {"step": "CN* + H* → HCN*", "times": "9", "rev-vdW-DF2": [0.0, 0.71, 5.2, 6.6, 7.5], "r²SCAN+rVV10": [0.14, 0.79, 4.3, 5.8, 6.9], "optB88-vdW": [-0.03, 0.71, 5.2, 6.5, 7.5], "RPBE": [-0.03, 0.72, 5.2, 6.5, 7.5], "bonds_at_the_saddle": "C–H 1.44 Å", "log10_prefactor": 12.8}, {"step": "HCN* → HCN(g)", "times": "9", "rev-vdW-DF2": [2.28, 2.28, -6.6, -2.4, 0.5], "r²SCAN+rVV10": [2.52, 2.52, -9.1, -4.5, -1.3], "optB88-vdW": [2.14, 2.14, -5.0, -1.2, 1.6], "RPBE": [1.49, 1.49, 1.9, 4.6, 6.4], "log10_prefactor": 17.6}, {"step": "2 H* → H2*, with no saddle by assumption", "times": "13/2", "values": "as above"}, {"step": "H2* → H2(g)", "times": "13/2", "values": "as above"}]}]}, "competing_reactions": {"fastest_steps_of_each_reactant_and_ligand": {"Ir(C2H4)2(Cp)*": [{"step": "Ir(C2H4)2(Cp)* → Ir(C2H4)2* + (Cp)*", "values": "as above"}, {"step": "Ir(C2H4)2(Cp)* → Ir(cyclo[CCHCHCHCH])(C2H4)2* + H*", "rev-vdW-DF2": [-3.48, 7.8, 8.6, 9.2], "r²SCAN+rVV10": [-3.82, 0.51, 8.5, 9.2, 9.7], "optB88-vdW": [-3.32, 6.6, 7.7, 8.4], "RPBE": [-2.55, 0.74, 6.0, 7.2, 8.0], "bonds_at_the_saddle": "C–H 1.47 Å", "log10_prefactor": 13.7}, {"step": "Ir(C2H4)2(Cp)* + H* → Ir(C2H4)2* + CpH*", "note": "Its top isn't a converged saddle, but is held where a learned potential's was.", "rev-vdW-DF2": [-3.41, 0.4, 7.9, 8.6, 9.1], "r²SCAN+rVV10": [-3.61, 0.38, 8.1, 8.8, 9.3], "optB88-vdW": [-3.39, 0.42, 7.6, 8.4, 8.9], "RPBE": [-2.79, 0.41, 7.7, 8.5, 9.0], "log10_prefactor": 12.1}, {"step": "Ir(C2H4)2(Cp)* → Ir(C2H4)2Cp(g)", "rev-vdW-DF2": [1.6, 1.6, 0.5, 3.5, 5.5], "r²SCAN+rVV10": [2.0, 2.0, -3.7, 0.0, 2.5], "optB88-vdW": [1.54, 1.54, 1.2, 4.0, 5.9], "RPBE": [-0.09, 0.0, 13.0, 13.1, 13.1], "log10_prefactor": 17.6}], "N2H4*": [{"step": "N2H4* → 2 NH2*", "rev-vdW-DF2": [-2.11, 0.26, 11.2, 11.6, 11.8], "r²SCAN+rVV10": [-2.27, 0.35, 10.2, 10.8, 11.2], "optB88-vdW": [-2.13, 0.22, 11.6, 11.9, 12.2], "RPBE": [-2.05, 0.23, 11.5, 11.9, 12.1], "bonds_at_the_saddle": "N–N 1.86 Å", "log10_prefactor": 13.9}, {"step": "N2H4* → NH2NH* + H*", "values": "as above"}, {"step": "N2H4* → N2H4(g)", "rev-vdW-DF2": [1.96, 1.96, -2.6, 0.9, 3.3], "r²SCAN+rVV10": [2.23, 2.23, -5.4, -1.4, 1.3], "optB88-vdW": [1.9, 1.9, -2.0, 1.4, 3.7], "RPBE": [1.03, 1.03, 7.3, 9.0, 10.2], "log10_prefactor": 18.1}], "C2H4*": [{"step": "C2H4* → CH2CH* + H*", "values": "as above"}, {"step": "C2H4* → 2 CH2*", "rev-vdW-DF2": [-0.02, 1.13, 1.7, 3.7, 5.1], "r²SCAN+rVV10": [-0.1, 1.11, 2.0, 3.9, 5.3], "optB88-vdW": [0.02, 1.21, 1.0, 3.1, 4.6], "RPBE": [0.04, 1.25, 0.5, 2.7, 4.2], "bonds_at_the_saddle": "C–C 1.98 Å", "log10_prefactor": 13.7}, {"step": "C2H4* → C2H4(g)", "rev-vdW-DF2": [1.68, 1.68, -0.7, 2.3, 4.4], "r²SCAN+rVV10": [1.92, 1.92, -3.2, 0.2, 2.6], "optB88-vdW": [1.63, 1.63, -0.1, 2.8, 4.8], "RPBE": [0.92, 0.92, 7.4, 9.0, 10.1], "log10_prefactor": 17.1}], "(Cp)*": [{"step": "(Cp)* → CHCHCHCHCH*", "values": "as above"}, {"step": "(Cp)* → cyclo[CCHCHCHCH]* + H*", "rev-vdW-DF2": [0.57, 1.29, 1.0, 3.2, 4.8], "r²SCAN+rVV10": [0.51, 1.31, 0.8, 3.0, 4.6], "optB88-vdW": [0.6, 1.32, 0.7, 2.9, 4.5], "RPBE": [0.62, 1.33, 0.7, 2.9, 4.5], "bonds_at_the_saddle": "C–H 1.62 Å", "log10_prefactor": 14.6}]}, "the_precursor_alone": {"about": "One dose and purge of the precursor on the clean face at 400 °C, in rev-vdW-DF2's simulation.", "gases_given_off_less_taken_up_per_nm2": {"H2(g)": 6.9, "Ir(C2H4)2Cp(g)": -1.6, "C2H4(g)": 0.12}, "left_on_each_nm2": {"CHCCHC*": 2.9, "C*": 2.1}, "one_of_its_routes": "Ir(C2H4)2Cp(g) → Ir(s) + 2 CHCCHC* + 9/2 H2(g) + C*", "steps": [{"step": "Ir(C2H4)2Cp(g) → Ir(C2H4)2(Cp)*", "values": "as above"}, {"step": "Ir(C2H4)2(Cp)* → Ir(C2H4)2* + (Cp)*", "values": "as above"}, {"step": "Ir(C2H4)2* → Ir(C2H4)* + C2H4*", "values": "as above"}, {"step": "(Cp)* → CHCHCHCHCH*", "values": "as above"}, {"step": "CHCHCHCHCH* → CHCHCCHCH* + H*", "values": "as above"}, {"step": "CHCHCCHCH* → CHCHCCHC* + H*", "values": "as above"}, {"step": "CHCHCCHC* → CHCCHC* + CH*", "values": "as above"}, {"step": "Ir(C2H4)* → Ir* + C2H4*", "values": "as above"}, {"step": "C2H4* → CH2CH* + H*", "times": "2", "values": "as above"}, {"step": "CH2CH* → C2H2* + H*", "times": "2", "values": "as above"}, {"step": "C2H2* → CHC* + H*", "times": "2", "values": "as above"}, {"step": "2 CHC* → CHCCHC*", "values": "as above"}, {"step": "CH* → C* + H*", "values": "as above"}, {"step": "2 H* → H2*, with no saddle by assumption", "times": "9/2", "values": "as above"}, {"step": "H2* → H2(g)", "times": "9/2", "values": "as above"}, {"step": "Ir* → Ir(s)", "values": "as above"}]}, "by_thermodynamics": {"about": "Each reactant's most favourable overall reaction by itself or with the film, whatever its rate, among the calculated solids and this network's gases, by rev-vdW-DF2's free energy at 300 °C.", "Ir(C2H4)2Cp": {"reaction": "Ir(C2H4)2Cp(g) → Ir(s) + 23/4 C(s) + 13/4 CH4(g)", "electronic energy, and free energy at 200, 300 and 400 °C with each gas at 1 bar, in eV": {"rev-vdW-DF2": [-5.13, -6.44, -6.68, -6.92], "r²SCAN+rVV10": [-5.27, -6.58, -6.82, -7.06], "optB88-vdW": [-5.21, -6.52, -6.77, -7.0], "RPBE": [-4.32, -5.63, -5.88, -6.11]}, "agreement": "The functionals agree on the sign at 300 °C, where they differ by up to 0.94 eV, or 14% of its mean size."}, "N2H4": {"reaction": "N2H4(g) → 2 H2(g) + N2(g)", "electronic energy, and free energy at 200, 300 and 400 °C with each gas at 1 bar, in eV": {"rev-vdW-DF2": [-0.21, -1.88, -2.13, -2.38], "r²SCAN+rVV10": [-0.06, -1.73, -1.98, -2.23], "optB88-vdW": [-0.34, -2.0, -2.25, -2.51], "RPBE": [-0.4, -2.07, -2.32, -2.57]}, "agreement": "The functionals agree on the sign at 300 °C, where they differ by up to 0.34 eV, or 16% of its mean size."}}, "decomposition_in_the_gas": {"method": "Single points in Gaussian bases in our DFT code, on PBE0-D3(BJ) structures, for the single steps that a search with the learned potential OrbMol-v2 found likeliest. Saddles have transition-state theory's rates, and bonds that break without one a ceiling, from rejoining at every collision. The rates are for 10 Pa of the vapour in 100 Pa of N2, and are forward ones alone, so less is lost where the products rejoin. Surfaces, chains and routes of several steps aren't counted, and can be far faster. Against 5 measured rates of silanes' and aluminium alkyls' eliminations at high pressure, the rates were off by a mean factor of 18.1 in ωB97M-V, 19.8 in PBE0-D3(BJ) and 86.0 in r²SCAN-D4. As free-energy barriers, in ωB97M-V, 8 differences between them of over 0.2 eV (0.68 on average) were 29% off, and 100% had the right sign. So ωB97M-V missed our pass mark (tenfold, with differences under 50% off and 85% right in sign). No transition metal's rate was checked, nor the slowing at low pressure. These rates aren't in the simulation.", "Ir(C2H4)2Cp": {"fastest_at_400_°C": "Ir(C2H4)2Cp → Ir(C2H4)Cp + C2H4", "log10 of a ceiling on the calculated channels' forward rate per second at 200, 300 and 400 °C": {"ωB97M-V": [-3.6, 0.2, 2.9], "PBE0-D3(BJ)": [-4.6, -0.6, 2.2], "r²SCAN-D4": [-4.5, -0.5, 2.4], "ωB97M(2)": [-5.3, -1.1, 1.8], "CCSD(T)": [-4.0, -0.1, 2.7]}}, "N2H4": {"fastest_at_400_°C": "N2H4 → 2 NH2", "doubts": ["The total lacks N2H4 → NHNH + H2, which has no rate but may be faster."], "log10 of a ceiling on the calculated channels' forward rate per second at 200, 300 and 400 °C": {"ωB97M-V": [-16.7, -11.6, -8.0], "PBE0-D3(BJ)": [-16.1, -11.1, -7.6], "r²SCAN-D4": [-13.5, -9.0, -5.9], "ωB97M(2)": [-16.8, -11.7, -8.1], "CCSD(T)": [-15.6, -10.7, -7.3]}}}}, "simulated_growth": {"about": "Simulated every 25 °C. Growth is the metal's atoms a nm² in the last cycle, and counts from 0.15. It's unlimited, as in chemical vapour deposition, if it's over 30 or if a dose of the precursor by itself still deposits over a quarter as much after 200 to 1,900 s of it, on the shared steps, which lack any traps or routes that this cycle's add. That deposit may then still be changing, by tenfold or more. What one reactant deposits otherwise is named at about that share, and etching is a net loss of the metal. Such rates assume an endless supply of gas. Self-limited growth needn't be saturated, since the cycle may clear the residues that stop a reactant by itself. A window is where growth is self-limited, the metal's share of the deposit is within 9 at.% of the film's, the precursor doesn't go on depositing with its residues, and no foreign solid is named. One is named only if it's favoured at the end of every dose (in unlimited growth, of the precursor's), among the elements and the incomplete set of compounds, nearly all binary, that were calculated. The face also has to hold over one atom a nm² of each of its foreign elements, even if only in whole ligands, so a solid may be favoured within a window too. Of several, the one that gains most for each of its atoms is named, though another may be more stable. Where the cycles swing, and no solid passes that test in all of them, one that passes it in over half of them is named. All four functionals put every checked deposition from a halide, a carbonyl or RuO4 too far uphill, by about half of its enthalpy's mean size, so a lack of growth, or etching, may be false even where they agree.", "doubt": "The precursor's carbon has no sink in the model's main runs, so any that stays shuts the face, and limits the growth by assumption. A lack of deposition by the precursor alone, or a window's upper end, is therefore no sign that it's stable. In the other limit, if its carbon can also become graphite with no barrier, which may be too easy, the precursor alone first goes on depositing at 250 °C in rev-vdW-DF2. Only bare C atoms and chains become graphite, so any other fragments can jam the face, and delay that by over 100 K. At 300 to 325 °C in optB88-vdW the cycles don't settle, but swing, and their mean is given. Such swings need the model's uniform layer, and may not be real. Whether rev-vdW-DF2 has a window rests on which adsorbates are assumed to crowd each other.", "rev-vdW-DF2": {"outcomes": {"50 to 300 °C": "no growth of Ir, with solid C favoured", "325 to 650 °C": "self-limited growth"}, "°C": [100, 150, 200, 250, 300, 350, 400], "Ir in a cycle": [0, 0, 0, 0.013, 0.053, 0.9, 1.1], "Ir from the precursor alone, with no sink for its carbon": [0, 0, 0, 0, 0, 0, 0], "Ir from the precursor alone, if its residues can form solids, and its carbon graphite, with no barrier": [0, 0, 0, 2.5, 4.5, 17, 370], "C left in broken ligands by its first dose": [15, 16, 16, 17, 16, 15, 14], "at_300_°C_where_the_cycles_give_no_growth": {"left_on_each_nm2": {"C*": 6.7}, "most_limiting_step": "NHNH* → NHN* + H*, in the dose and purge of N2H4. Its barrier on the bare face is 1.15 eV. Made ten times faster both ways, it raises the growth a few cycles later from 0.053 to 0.15, the most of 41 tried that pile up no residue. Over the last 20 of 200 more cycles the mean growth is 0.15 with that haste, and 0.053 without."}}, "r²SCAN+rVV10": {"outcomes": {"50 to 300 °C": "no growth of Ir, with solid C favoured", "325 °C": "no growth of Ir", "350 to 650 °C": "self-limited growth"}, "°C": [100, 150, 200, 250, 300, 350, 400], "Ir in a cycle": [0, 0, 0, 0, 0.036, 0.22, 0.94], "Ir from the precursor alone, with no sink for its carbon": [0, 0, 0, 0, 0, 0, 0], "Ir from the precursor alone, if its residues can form solids, and its carbon graphite, with no barrier": [0, 0, 0, 0.0057, 3.1, 6.5, 45], "C left in broken ligands by its first dose": [15, 16, 16, 17, 17, 16, 15], "at_325_°C_where_the_cycles_give_no_growth": {"left_on_each_nm2": {"C*": 6.7}, "most_limiting_step": "NHNH* → NHN* + H*, in the dose and purge of N2H4. Its barrier on the bare face is 1.20 eV. Made ten times faster both ways, it raises the growth a few cycles later from 0.08 to 0.27, the most of 42 tried that pile up no residue. Over the last 20 of 200 more cycles the mean growth is 0.27 with that haste, and 0.08 without."}}, "optB88-vdW": {"outcomes": {"50 to 275 °C": "no growth of Ir, with solid C favoured", "300 °C": "self-limited growth, with solid C favoured", "325 to 650 °C": "self-limited growth"}, "°C": [100, 150, 200, 250, 300, 350, 400], "Ir in a cycle": [0, 0, 0, 0.0065, 0.16, 1.4, 1.5], "Ir from the precursor alone, with no sink for its carbon": [0, 0, 0, 0, 0, 0, 0], "Ir from the precursor alone, if its residues can form solids, and its carbon graphite, with no barrier": [0, 0, 0, 2.7, 4.3, 8.3, 140], "where_the_layer_swings_from_cycle_to_cycle_so_that_the_last_ones'_mean_is_given": "300 to 325 °C", "C left in broken ligands by its first dose": [15, 16, 16, 16, 16, 14, 14], "at_275_°C_where_the_cycles_give_no_growth": {"left_on_each_nm2": {"C*": 5.3, "CHCCHC*": 0.79, "CHCHCCH*": 0.076}, "most_limiting_step": "NHNH* → NHN* + H*, in the dose and purge of N2H4. Its barrier on the bare face is 1.18 eV. Made ten times faster both ways, it raises the growth a few cycles later from 0.038 to 0.084, the most of 34 tried that pile up no residue. Over the last 20 of 200 more cycles the mean growth is 0.09 with that haste, and 0.038 without."}}, "RPBE": {"outcomes": {"50 to 650 °C": "no growth of Ir"}, "°C": [100, 150, 200, 250, 300, 350, 400], "Ir in a cycle": [0, 0, 0, 0, 0, 0.0066, 0.0098], "Ir from the precursor alone, with no sink for its carbon": [0, 0, 0, 0, 0, 0, 0], "Ir from the precursor alone, if its residues can form solids, and its carbon graphite, with no barrier": [0, 0, 0, 0, 0, 0, 0], "C left in broken ligands by its first dose": [0, 0.007, 0.013, 0.023, 0.036, 0.052, 0.07], "at_400_°C_where_the_cycles_give_no_growth": {"left_on_each_nm2": {}, "most_limiting_step": "Ir(C2H4)2(Cp)* → Ir(C2H4)2* + (Cp)*, in the dose and purge of Ir(C2H4)2Cp. Its barrier on the bare face is 0.18 eV. Made ten times faster both ways, it raises the growth a few cycles later from 0.0098 to 0.083, the most of 43 tried that pile up no residue. Over the last 20 of 200 more cycles the mean growth is 0.083 with that haste, and 0.0098 without."}}, "rev-vdW-DF2, if every adsorbate crowds every other": {"50 to 350 °C": "no growth of Ir, with solid C favoured", "375 to 400 °C": "self-limited growth, with solid C favoured", "425 to 650 °C": "self-limited growth"}}, "one_simulated_cycle": {"about": "Cycle 7 of rev-vdW-DF2's simulation at 375 °C, on each nm². Only the largest amounts are given.", "doses": [{"dose": "Ir(C2H4)2Cp", "gases_given_off_less_taken_up": {"H2(g)": 4.2, "Ir(C2H4)2Cp(g)": -0.96, "C2H4(g)": 0.11}, "left_after_its_purge": {"C*": 3.8, "CHCCHC*": 1.9}}, {"dose": "N2H4", "gases_given_off_less_taken_up": {"N2H4(g)": -18000000, "H2(g)": 16000000, "NH3(g)": 14000000, "N2(g)": 11000000, "HCN(g)": 5.8, "CH4(g)": 1.9, "C2H4(g)": 0.32}, "left_after_its_purge": {"C*": 2.8}}]}, "simulated_window_up_to_400_°C": {"rev-vdW-DF2": "325 to 400 °C", "r²SCAN+rVV10": "350 to 400 °C", "optB88-vdW": "325 to 400 °C", "RPBE": "none", "agreement": "The functionals disagree on whether there is one.", "rev-vdW-DF2, if every adsorbate crowds every other": "none", "rev-vdW-DF2, if the steps whose tops weren't found have no barrier": "325 to 400 °C", "what the precursor's own deposition leaves of each window if its carbon can also become graphite with no barrier": {"rev-vdW-DF2": "none", "r²SCAN+rVV10": "none", "optB88-vdW": "none"}, "caveat": "Within rev-vdW-DF2's window, a long dose of the precursor by itself favours solid C. It might go on decomposing on that solid, which the model can't show, so a real window may end far lower.", "solids_within_a_cycle": "At 375 °C rev-vdW-DF2 favours solid C after Ir(C2H4)2Cp, by 1.03 eV an atom. The model keeps such atoms on top, for another dose to remove, so a real film may be less pure, or that solid.", "self-limited growth, without the window's other conditions": {"rev-vdW-DF2": "325 to 400 °C", "r²SCAN+rVV10": "350 to 400 °C", "optB88-vdW": "300 to 400 °C", "RPBE": "none"}}}